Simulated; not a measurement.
{"formula": "Sc2MgRh", "space_group": "Fm-3m", "property": "relaxed structure and formation energy", "method": {"name": "r²SCAN", "program": "dft", "known_error": "On alloys and other crystals with few anions or none in our tests, it missed measured formation enthalpies by 0.05 eV per atom and volumes by 1.5% on average. Its competing phases and elements may have used any of our builds. Put on one zero, their energies agreed within 0.13 meV per atom in nine of ten, but about one magnetic run in fifty ended in another state."}, "notes": ["A learned potential took the relaxation's first steps, and DFT finished it. No distortion of lower symmetry was looked for, except any that an order of spins or orbitals brings, so the crystal may be unstable against one.", "The hull is built from a list of measured and predicted phases of these elements, in the same method. Most of those were relaxed by a learned potential and then loosely by DFT, which in a few left the potential's cell as it was.", "In our tests the cohesive energies of 22 transition metals missed by 0.4 eV per atom on average, and a compound carries its elements' errors in proportion.", "The states at the Fermi level are averaged over about 0.1 eV.", "The formation energy is relative to hcp Sc (ferromagnetic in r²SCAN, unlike the real metal; the moments lower that metal by about 40 meV per Sc atom), hcp Mg and fcc Rh."], "structure": {"cell": {"a": 6.715}, "sites": [["Sc", "8c", 0.25, 0.25, 0.25], ["Mg", "4a", 0, 0, 0], ["Rh", "4b", 0.5, 0.5, 0.5]], "relaxed_in": "r²SCAN", "before_relaxation": {"source": "a calculated one from the Alexandria database", "space_group": "Fm-3m", "cell": {"a": 6.733}, "sites": [["Sc", "8c", 0.25, 0.25, 0.25], ["Mg", "4a", 0, 0, 0], ["Rh", "4b", 0.5, 0.5, 0.5]]}}, "values": {"formation_energy_eV_per_atom": -0.473, "energy_above_hull_meV_per_atom": 85, "cohesive_energy_eV_per_atom": 4.27, "band_gap_eV": 0.0, "states_at_fermi_level_per_eV_per_atom": 0.79, "unenhanced_sommerfeld_coefficient_mJ_per_K2_per_mol_of_atoms": 1.86, "density_g_per_cm3": 4.76, "volume_Å3_per_atom": 18.92, "magnetic_order": "none", "dimensions_of_bonding": 3, "is_polar": false, "nearest_neighbours_Å": {"Sc–Mg": 2.91, "Sc–Rh": 2.91}, "neighbours": {"Sc": "4 Rh at 2.91 Å, 4 Mg at 2.91 Å and 6 Sc at 3.36 Å", "Mg": "8 Sc at 2.91 Å and 6 Rh at 3.36 Å", "Rh": "8 Sc at 2.91 Å and 6 Mg at 3.36 Å"}, "lowest_mixture_of_other_formulas": [{"formula": "Sc11Rh4", "space_group": "Fm-3m", "share_of_atoms": 0.357, "formation_energy_eV_per_atom": -0.601, "structure_is_by_analogy": true}, {"formula": "ScMg3", "space_group": "P6_3/mmc", "share_of_atoms": 0.333, "formation_energy_eV_per_atom": -0.033, "structure_is_from": "the Materials Project"}, {"formula": "ScRh", "space_group": "Pm-3m", "share_of_atoms": 0.309, "formation_energy_eV_per_atom": -1.075, "structure_is_from": "the Materials Project"}], "energy_above_that_mixture_meV_per_atom": 85}, "notes_on_the_results": {"notes": ["Another structure of this formula, one from Alexandria in space group P4/mmm, lies 75 meV per atom below the crystal. That structure has a formation energy of −0.548 eV per atom and 20.0 Å³ per atom, and is listed with 4 atoms in its primitive cell. On its own mesh of k-points, that structure's gap is zero in r²SCAN.", "No lower state came from starting with parallel or opposed spins."]}, "run_times": {"relaxation_and_ground_state": ["The learned potential PET-MAD, first guess at the structure, which DFT may not use (4 atoms): 6 s on 4 vCPUs (AMD EPYC).", "r²SCAN single point, 11 runs: from 6 s (4 atoms, 432 k-points, light settings) to 19 s (8 atoms, 216 k-points, spin-polarised, light settings) on 4 vCPUs (Intel Xeon), summing to 2.0 min.", "r²SCAN relaxation, 2 runs (4 atoms, 4 steps): 10 s (8×8×8 k-mesh) and 20 s (14×14×14 k-mesh) on 4 vCPUs (Intel Xeon).", "r²SCAN single point with band energies (4 atoms, 9×9×9 k-mesh, bands at 108 k-points): 10 s on 4 vCPUs (Intel Xeon).", "Together these used 11 vCPU-minutes."]}}